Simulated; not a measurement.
{"formula": "TiMnRhGe", "space_group": "F-43m", "property": "relaxed structure and formation energy", "method": {"name": "r²SCAN", "program": "dft", "known_error": "On alloys and other crystals with few anions or none in our tests, it missed measured formation enthalpies by 0.05 eV per atom and volumes by 1.5% on average. Its competing phases and elements may have used one too. Put on one zero, their energies agreed within 0.13 meV per atom in nine of ten, but about one magnetic run in fifty ended in another state."}, "notes": ["A learned potential took the relaxation's first steps, and DFT finished it. No distortion of lower symmetry was looked for, except any that an order of spins or orbitals brings, so the crystal may be unstable against one.", "The hull is built from a list of measured and predicted phases of these elements, in the same method. Most of those were relaxed by a learned potential and then loosely by DFT, which in a few left the potential's cell as it was.", "In our tests the cohesive energies of 22 transition metals missed by 0.4 eV per atom on average, and a compound carries its elements' errors in proportion.", "Our list of phases has no other structure of this formula, so none was compared.", "In an intermetallic compound, boride, carbide or silicide of a transition metal, the gap in r²SCAN can be too wide as well as too narrow."], "caution": "Some of these results are doubtful; see the notes after them.", "structure": {"cell": {"a": 5.942}, "sites": [["Ti", "4a", 0, 0, 0], ["Mn", "4c", 0.25, 0.25, 0.25], ["Rh", "4d", 0.75, 0.75, 0.75], ["Ge", "4b", 0.5, 0.5, 0.5]], "relaxed_in": "r²SCAN", "before_relaxation": {"source": "a calculated one from the Open Quantum Materials Database", "space_group": "F-43m", "cell": {"a": 5.977}, "sites": [["Ti", "4a", 0, 0, 0], ["Mn", "4c", 0.25, 0.25, 0.25], ["Rh", "4d", 0.75, 0.75, 0.75], ["Ge", "4b", 0.5, 0.5, 0.5]]}}, "values": {"formation_energy_eV_per_atom": -0.528, "energy_above_hull_meV_per_atom": 134, "cohesive_energy_eV_per_atom": 4.84, "band_gap_eV": 0.4, "gap_is_direct": false, "least_direct_gap_eV": 0.55, "density_g_per_cm3": 8.81, "volume_Å3_per_atom": 13.11, "magnetic_order": "none", "dimensions_of_bonding": 3, "is_polar": false, "nearest_neighbours_Å": {"Mn–Ge": 2.57, "Ti–Mn": 2.57, "Ti–Rh": 2.57}, "neighbours": {"Ti": "4 Mn at 2.57 Å, 4 Rh at 2.57 Å and 6 Ge at 2.97 Å", "Mn": "4 Ti at 2.57 Å, 4 Ge at 2.57 Å and 6 Rh at 2.97 Å", "Rh": "4 Ti at 2.57 Å, 4 Ge at 2.57 Å and 6 Mn at 2.97 Å", "Ge": "4 Mn at 2.57 Å, 4 Rh at 2.57 Å and 6 Ti at 2.97 Å"}, "lowest_mixture_of_other_formulas": [{"formula": "TiMnGe", "space_group": "P-62m", "share_of_atoms": 0.375, "formation_energy_eV_per_atom": -0.582, "structure_is_from": "the Materials Project"}, {"formula": "TiMnRh2", "space_group": "Fm-3m", "share_of_atoms": 0.25, "formation_energy_eV_per_atom": -0.756, "structure_is_from": "the Materials Project"}, {"formula": "MnRhGe", "space_group": "P-62m", "share_of_atoms": 0.188, "formation_energy_eV_per_atom": -0.528, "structure_is_from": "the Materials Project"}, {"formula": "TiRhGe", "space_group": "Ima2", "share_of_atoms": 0.188, "formation_energy_eV_per_atom": -0.833, "structure_is_from": "the Materials Project"}], "energy_above_that_mixture_meV_per_atom": 134}, "notes_on_the_results": {"notes": ["With a gap as narrow as this crystal's, r²SCAN can put the wrong valley lowest, as it does in Ge.", "The formation energy is relative to ω-Ti (lower in r²SCAN than its usual form), antiferromagnetic δ-Mn (lower in r²SCAN than its usual form), fcc Rh and diamond Ge.", "This is the lowest state found from four collinear starts. With the two compared states relaxed and with the full k-points, the best magnetic state is antiferromagnetic, with moments of up to 3.2 μB, and lies 115 meV per Mn higher.", "The band gap is indirect, from Γ to X. The least direct gap lies at Γ."]}, "run_times": {"relaxation_and_ground_state": ["The learned potential PET-OMat, first guess at the structure, which DFT may not use (4 atoms): 8 s on 4 vCPUs (AMD EPYC).", "r²SCAN single point, 7 runs: from 5 s (4 atoms, 6×6×6 k-mesh, light settings) to 49 s (8 atoms, 768 k-points, spin-polarised) on 4 vCPUs (AMD EPYC), summing to 2.3 min.", "r²SCAN relaxation (4 atoms, 7×7×7 k-mesh, 5 steps): 10 s on 4 vCPUs (AMD EPYC).", "r²SCAN relaxation (8 atoms, 288 k-points, spin-polarised, 6 steps): 14 s on 16 vCPUs (AMD EPYC).", "r²SCAN single point (4 atoms, 8×8×8 k-mesh, spin-polarised, light settings): 17 s on 4 vCPUs (AMD EPYC).", "r²SCAN single point with band energies, 3 runs (4 atoms, 432 k-points): from 5 s (bands at 6 k-points) to 7 s (bands at 97 k-points) on 4 vCPUs (AMD EPYC), summing to 18 s.", "Together these used 16 vCPU-minutes."]}}